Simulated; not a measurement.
{"formula": "YPt3", "space_group": "Pm-3m", "property": "phonon-limited electrical resistivity", "method": {"name": "Harmonic phonons and their coupling to the electrons by linear response in r²SCAN, without spin–orbit coupling, and then the Boltzmann equation, whose result our own script scales to the converged plasma energy", "program": "dft", "known_error": "In our tests it gave 0.35 to 1.6 times the measured resistivities of 37 compounds, and typically 0.85 times."}, "notes": ["The mesh of phonons stands for a supercell 12 Å wide. The electrons' smearing of 0.4 eV, with which the phonons were calculated, can hide a weak charge-density wave. For the sums over the Fermi surface, the phonons and their coupling were interpolated onto a much denser mesh.", "The wire is a square one along an edge of the cubic cell, whose walls scatter every electron diffusely. Wires in other directions may differ: in our two tests on cubic metals, they gave up to 7% more in NiAl, and about twice as much in ReO₃.", "Spin–orbit coupling is left out, which may matter with Pt.", "In our tests on 20 superconductors, λ in r²SCAN was typically 1.5 times the value inferred from experiment."], "caution": "Some of these results are doubtful; see the notes after them.", "values": {"resistivity_300K_microohm_cm": 14, "resistivity_rise_300K_percent_per_K": 0.35, "resistivity_77K_microohm_cm": 2.9, "resistivity_of_8nm_wire_along_best_of_three_axes_300K_microohm_cm": 26, "current_weighted_mean_free_path_300K_nm": 11, "drude_lifetime_300K_fs": 13, "electronic_thermal_conductivity_by_wiedemann_franz_300K_W_per_m_K": 51, "plasma_energy_eV": 5.0, "root_mean_square_fermi_speed_1e6_m_per_s": 0.48, "states_of_both_spins_at_fermi_level_per_eV_per_atom": 0.72, "electron_phonon_coupling_lambda": 0.28, "transport_electron_phonon_coupling": 0.31, "phonon_energy_below_which_half_of_the_transport_coupling_lies_meV": 12, "phonon_energy_below_which_half_of_the_resistivity_at_77K_lies_meV": 12}, "structure": {"cell": {"a": 4.096}, "sites": [["Y", "1a", 0, 0, 0], ["Pt", "3c", 0, 0.5, 0.5]], "relaxed_in": "r²SCAN", "starting_structure": "a measured one from the Crystallography Open Database"}, "ground_state": {"method": "r²SCAN", "program": "dft", "energy_above_hull_meV_per_atom": 0, "magnetic_order": "none"}, "notes_on_the_results": {"notes": ["In μΩ cm, the resistivity is 1207 times the transport coupling, λ_tr, over the square of the plasma energy in eV, times 0.98 for how fully 300 K excites the phonons, and times 0.99 for the rest: the current favours the states that scatter least, and the bands change within kT of the Fermi level. The rise with temperature and the value at 77 K are by Ziman's formula, which at 77 K lay 10 to 80% above the full Boltzmann equation in our tests.", "The mean free path isn't scaled to the converged plasma energy, and its convergence with the mesh for the Fermi surface wasn't checked. With an eighth of the points on the mesh for the Fermi surface, the resistivity comes out within 1%, and the wire's differs by 6%. The full mesh's density of states is within 3% of the converged one. The phonons' own mesh wasn't refined. The phonons were calculated directly at none of the wavevectors that would double the primitive cell, so an instability there could be missed."]}, "run_times": {"this_property": ["r²SCAN single point (4 atoms, 128 k-points): 3 s on 4 vCPUs (Intel Xeon 6975P-C).", "r²SCAN relaxation, 2 runs (4 atoms): 3 s (9×9×9 k-mesh, 2 steps) and 8 s (3,456 k-points, 4 steps) on 4 vCPUs.", "r²SCAN DFPT electron–phonon coupling with its ground state, Boltzmann resistivity and Eliashberg equations (4 atoms, 9×9×9 k-mesh, 3×3×3 q-mesh, 24×24×24 fine k- and q-mesh): 13 min on 16 vCPUs (AMD EPYC).", "Together these used 3.5 vCPU-hours."]}}